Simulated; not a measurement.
{"formula": "Rb2HgO2", "space_group": "I4/mmm", "property": "electric field gradients and quadrupole couplings", "method": {"name": "r²SCAN", "program": "dft", "known_error": "These runs use's own PAW data, which differ from the ground state's."}, "notes": ["The gradients are for atoms at rest. Vzz is the tensor's principal value of largest size. A coupling is the size of eQVzz/h, for the isotope's tabulated quadrupole moment Q (Stone, IAEA, INDC(NDS)-0833, 2021).", "Spin–orbit coupling is left out, which can move the gradients at and beside Hg. In our tests it moved some heavy elements' by next to nothing, and Bi's in Bi₂Se₃ by over half.", "We haven't compared a gradient at Hg with measurement, so the known error doesn't cover it.", "The remaining notes are on the crystal's structure and ground state.", "The gap in r²SCAN is typically 20 to 30% too narrow, by our tests."], "values": {"sites": {"Rb": {"Vzz_1e21_V_per_m2": 5.31, "asymmetry": 0.0, "isotope": "87Rb", "quadrupole_coupling_size_MHz": 17.1, "highest_NQR_line_MHz": 8.56}, "Hg": {"Vzz_1e21_V_per_m2": -80.7, "asymmetry": 0.0, "Vzz_axis": "along c (towards a neighbouring O)", "isotope": "201Hg", "quadrupole_coupling_size_MHz": 755, "highest_NQR_line_MHz": 378}, "O": {"Vzz_1e21_V_per_m2": 14.1, "asymmetry": 0.0, "isotope": "17O", "quadrupole_coupling_size_MHz": 8.73, "highest_NQR_line_MHz": 2.62}}}, "structure": {"cell": {"a": 4.135, "c": 14.246}, "sites": [["Rb", "4e", 0, 0, 0.3328], ["Hg", "2a", 0, 0, 0], ["O", "4e", 0, 0, 0.1381]], "relaxed_in": "r²SCAN", "starting_structure": "a measured one from the Crystallography Open Database"}, "ground_state": {"method": "r²SCAN", "program": "dft", "energy_above_hull_meV_per_atom": 0, "magnetic_order": "none"}, "run_times": {"this_property": ["r²SCAN single point with electric field gradients (5 atoms, 400 k-points): 8 s on 4 vCPUs (Intel Xeon)."]}}